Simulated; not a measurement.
{"formula": "VSi2", "space_group": "P6_422", "property": "relaxed structure and ground state", "method": {"name": "r²SCAN+D4", "program": "dft", "in_general": "The crystal is relaxed with density functional theory in a plane-wave PAW code, using r²SCAN+D4, with spin. That is r²SCAN, a meta-GGA functional, with the D4 correction for dispersion forces. DFT starts from a learned potential's guess (PET-MAD or PET-OMat) where that lies near the starting structure, and from the starting structure too where the guess goes far. A few collinear magnetic orders are tried wherever a moment survives, and the relaxation keeps the starting symmetry unless such an order lowers it. All this is at 0 K, for perfectly ordered crystals, without zero-point energy, spin–orbit coupling or a Hubbard U. D4 adds an attraction between pairs of atoms, whose strength goes by their elements, their numbers of neighbours and their estimated charges, and a term for triples. For many elements the pairs' strength can change abruptly with the number of neighbours, which put steps of up to 40 meV per atom in the energies of their measured crystals as we scaled the cells. Such steps turned up with Be, Na, Mg, K, Ca, Cr, Mn, Fe, Co, Ni, Rb, Sr, Tc, Ru, Pd, In, Sn, Cs, Ba, Eu, Re, Os, Tl and Pb, though seldom with some of them. Smaller ones, of up to about 7 meV per atom, also turned up with some of the other elements, most often Mo and W.", "caveats": ["In our tests, without D4, r²SCAN made most magnetic metals' net moments too large, a few by over half. A weak moment can be several times too large, and even a large one may not be real."]}, "notes": ["In our tests, without D4, r²SCAN made most magnetic metals' net moments too large, a few by over half. A weak moment can be several times too large, and even a large one may not be real."], "caution": "Some of these results are doubtful; see the notes after them.", "values": {"volume_Å3_per_atom": 12.37, "density_g_per_cm3": 4.79, "formation_energy_eV_per_atom": -0.513, "band_gap_eV": 0.0, "magnetic_order": "ferromagnetic", "net_spin_moment_μB_per_formula_unit": 0.18, "largest_atomic_spin_moment_μB": 0.17}, "structure": {"cell": {"a": 4.514, "c": 6.308}, "sites": [["V", "3c", 0.5, 0, 0], ["Si", "6i", 0.1627, 0.3254, 0]], "relaxed_in": "r²SCAN+D4", "starting_structure": "a measured one from the Crystallography Open Database", "before_relaxation": {"space_group": "P6_422", "cell": {"a": 4.573, "c": 6.374}, "sites": [["V", "3c", 0.5, 0, 0], ["Si", "6i", 0.1626, 0.3252, 0]]}}, "measured": ["Measured at an unlisted temperature: a = 4.573 Å and c = 6.374 Å (Materials Research Society Symposia Proceedings 646 N4.3.1, 2001; COD 1532198). The relaxed volume is 3.6% smaller. In the measured cell, the relaxed fractional coordinates put every atom within 0.01 Å of its measured place."], "notes_on_the_results": {"notes": ["Relaxed VSi₂: space group P6_422, 9 atoms in the primitive cell, 12.37 Å³ per atom, 4.79 g/cm³", "Neighbours: V has 10 Si (4 at 2.48, 4 at 2.59 and 2 at 2.64 Å) and 4 V at 3.08 Å. Si has 5 Si (2 at 2.46, 1 at 2.54 and 2 at 2.64 Å) and 5 V (2 at 2.48, 2 at 2.59 and 1 at 2.64 Å).", "Formation energy: −0.513 eV per atom, from bcc V (space group Im-3m) and Si (space group Fd-3m).", "Magnetism: undecided, since the lowest states are too close to rank with confidence. The results here are for one of them, which is ferromagnetic, with a net moment of 0.18 μB per formula unit (μ₀M = 0.058 T). The moments within atomic spheres, whose radii are about 0.4 of each atom's shortest bond and so grow with it, are V 0.17 μB. DFT often gives a metal weak moments that the real one lacks, so these may not be real.", "This is the lowest state found from seven collinear starts. On the structure relaxed from parallel spins, rougher runs with fewer k-points give the states these energies in meV per V: parallel, 0; no moments, +0.6. With each relaxed and with the full k-points, the best other state lies 1.0 meV per V higher.", "Band gap (r²SCAN+D4): none, so it is a metal. The density of states at the Fermi level, averaged over about 0.1 eV, is 0.53 per eV per atom. Its spin polarisation is 16%, in favour of the majority spin."]}, "run_times": {"this_calculation": ["r²SCAN+D4 single point, 9 runs: from 4 s (9 atoms, 384 k-points, light settings) to 63 s (9 atoms, 968 k-points, spin-polarised) on 4 vCPUs (AMD EPYC), summing to 5.2 min.", "r²SCAN+D4 single point, 3 runs (18 atoms, 192 k-points, spin-polarised, light settings): 45 to 55 s each on 16 vCPUs (Intel Xeon), summing to 2.4 min.", "r²SCAN+D4 relaxation (9 atoms, 384 k-points, 5 steps): 23 s on 4 vCPUs (AMD EPYC).", "r²SCAN+D4 relaxation (9 atoms, 968 k-points, 4 steps): 11 s on 16 vCPUs (AMD EPYC).", "r²SCAN+D4 single point with band energies (9 atoms, 968 k-points, bands at 182 k-points, spin-polarised): 36 s on 16 vCPUs (Intel Xeon).", "Together these used 74 vCPU-minutes."]}}